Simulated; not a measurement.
{"formula": "TaV2Fe3", "space_group": "P4/mmm", "property": "magnetic ordering temperature, exchange couplings and magnons", "method": {"name": "r²SCAN linear response, with a classical Monte Carlo", "program": "The DFT code and UppASD 6.0.2"}, "notes": ["The spins are turned slightly, with all the electrons free to relax, and the energy is mapped on E = −Σ J e·e over pairs of unit vectors, so a positive J favours parallel spins.", "The Curie–Weiss temperature is much rougher than an ordering temperature, and can have the wrong sign where couplings compete.", "A coupling's neighbours are the number of such pairs that an atom of its first site has, on average.", "An element's sites are numbered as they come in the structure.", "The values leave out spin–orbit coupling.", "The remaining notes are on the crystal's structure and ground state.", "r²SCAN puts the magnetic metals Cr, Fe and Co too low in energy beside many of their compounds, so one that has been made can seem unstable, most of all where that element is among its competing phases.", "r²SCAN can give a metal moments that are too large, or that the real one lacks, and can choose the wrong order."], "caution": "Some of these results are doubtful; see the notes after them.", "values": {"curie_temperature_K": 1110, "mean_field_temperature_K": 1520, "curie_weiss_temperature_K": -2200, "model_keeps_the_order": true, "magnon_bandwidth_meV": 702, "spin_wave_stiffness_meV_Å2": 1670, "exchange_stiffness_pJ_per_m": 25, "mean_spins_with_what_they_induce_μB": {"V": 1.39, "Fe1": 2.08, "Fe2": 1.82}, "chief_couplings": [{"pair": "V–Fe2", "distance_Å": 2.51, "neighbours": 4, "spins": "opposed", "J_meV": -57.8}, {"pair": "V–Fe2", "distance_Å": 4.88, "neighbours": 8, "spins": "opposed", "J_meV": -6.8}, {"pair": "V–Fe1", "distance_Å": 2.55, "neighbours": 4, "spins": "opposed", "J_meV": -55.5}, {"pair": "V–Fe1", "distance_Å": 4.9, "neighbours": 8, "spins": "opposed", "J_meV": -10.1}, {"pair": "Fe1–Fe2", "distance_Å": 2.84, "neighbours": 2, "spins": "parallel", "J_meV": 2.8}, {"pair": "Fe1–Fe2", "distance_Å": 4.1, "neighbours": 8, "spins": "parallel", "J_meV": -12.8}, {"pair": "V–V", "distance_Å": 2.92, "neighbours": 1, "spins": "parallel", "J_meV": -15.4}, {"pair": "V–V", "distance_Å": 2.96, "neighbours": 4, "spins": "parallel", "J_meV": -13.4}, {"pair": "Fe1–Fe1", "distance_Å": 2.96, "neighbours": 4, "spins": "parallel", "J_meV": 2.2}, {"pair": "Fe1–Fe1", "distance_Å": 4.19, "neighbours": 4, "spins": "parallel", "J_meV": -12.9}, {"pair": "Fe2–Fe2", "distance_Å": 3.36, "neighbours": 1, "spins": "parallel", "J_meV": 48.6}]}, "structure": {"cell": {"a": 2.959, "c": 9.042}, "sites": [["Ta", "1a", 0, 0, 0], ["V", "2g", 0, 0, 0.3384], ["Fe", "1d", 0.5, 0.5, 0.5], ["Fe", "2h", 0.5, 0.5, 0.1858]], "relaxed_in": "r²SCAN", "starting_structure": "a calculated one from the Alexandria database"}, "ground_state": {"method": "r²SCAN", "program": "dft", "energy_above_hull_meV_per_atom": 94, "magnetic_order": "ferrimagnetic"}, "notes_on_the_results": {"notes": ["In this calculation it is a metal. The moment on Ta (0.33 μB) counts as induced, and not as a spin. Induced moments are by Hirshfeld's partitioning.", "All of one atom's couplings add up to: V +472, Fe1 +377, Fe2 +283 meV. In such a sum each counts as positive where it favours this order. The model fades them out between 12 and 24 Å, and each sum is of the faded ones, though the chief couplings are given whole. Couplings that aren't listed change these sums markedly. In the model, parallel spins lie 493 meV per spin above this order, with the structure held.", "In the model this order is stable against every small turn, so no spiral, canting or other order lies lower.", "Couplings that oppose this order cancel 37% of those that favour it. The Monte Carlo's figure is sensitive to errors in that share. In a ferrimagnet the Curie–Weiss temperature describes only the susceptibility far above the transition, and says little about the transition itself.", "The magnons are from linear spin-wave theory without anisotropy. The higher magnons would be broadened by the electrons' spin flips.", "The response is on a k-mesh of 1,152 points, with a smearing of 0.1 eV.", "A metal's distant couplings converge slowly. In our test on 142 metals of up to 16 atoms, by the force theorem, a k-mesh 1.5 times as fine, with the couplings faded out by 36 Å, changed the mean-field temperature by a median 1%. It changed those stiffnesses and magnon speeds that we would give as values by a median 3%, and one in ten by over 14%, and it reversed the order's stability against small turns in 9 of the metals."]}, "run_times": {"this_property": ["r²SCAN single point (6 atoms, 243 k-points, spin-polarised, light settings): 9 s on 4 vCPUs (Intel Xeon).", "r²SCAN single point with exchange couplings (6 atoms, 1,152 k-points, spin-polarised): 9.9 min on 4 vCPUs (Intel Xeon).", "UppASD, classical Heisenberg Monte Carlo temperature scan with the model's ground state and spin waves (5 spins and 9,177 couplings per cell, supercells of some thousands of spins): 17 min on 4 vCPUs (AMD EPYC).", "Together these used 1.8 vCPU-hours."]}}